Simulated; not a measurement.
{"property": "hyperfine couplings of a paramagnetic defect, as ESR and ENDOR would see them", "host": "monoclinic ZrO₂", "formula": "ZrO2", "defect": "C on a site of O next to Sr on a site of Zr", "symbol": "C_O–Sr_Zr", "charge": 1, "spin_S": "1/2", "lies_on": "site 2 of O's 2 kinds (3 Zr at a mean 2.09 Å in the crystal)", "method": "Every coupling is calculated by DFT, and not measured, in the plane-wave PAW program VASP 6.6.1 (a patched build), with the tensors as in Szász, Hornos, Marsman and Gali (Phys. Rev. B 88, 075202). Each is under its method's name: the screened hybrid HSE06; DD-PBE0, an unscreened hybrid with a share of 1/ε∞ = 0.206 of exact exchange (with ε∞ from r²SCAN in our DFT code); the meta-GGA r²SCAN; or the GGA PBEsol. With less exact exchange a trapped carrier tends to spread further. The cell has 144 sites, on r²SCAN's lattice from our DFT code, with the Γ point alone, a cutoff of 400 eV and the PAW files C, O, Sr_sv_GW and Zr_sv_GW. The starting structure and the spin came from an earlier search over sites, shapes and spins, in r²SCAN and HSE06 in our DFT code. HSE06 relaxed it at that spin, aiming at forces under 0.05 eV/Å. Each method was then made self-consistent at that one structure and spin, from HSE06's orbitals. The contact term includes VASP's perturbative term for the core's polarisation at C and O, which VASP finds with a GGA's potential in every method. It leaves out the frozen core's polarisation at Sr and Zr. The calculation is scalar-relativistic, with no spin–orbit coupling, and so has no g shift and no orbital term. It has no vibrations either. Nuclear spins, moments and abundances are from EasySpin's table, after Stone (IAEA INDC(NDS)-0658 and 0650).", "lab_check": "For nuclei other than transition-metal guests' own, the method passed its check against 73 measured couplings of 45 centres: HSE06's median error in a coupling's size was 7%, with 65 within 30%. DD-PBE0's was 7%, r²SCAN's 10% and PBEsol's 19%. HSE06's median error in 16 measured quadrupole couplings' sizes was 8%, and 58 of 71 centres had the point group of their source's model. Signs weren't checked, and many of the measured values were read from abstracts or from others' tables. Another 8 measured centres have no finished calculation.", "known_error": "In tests in HSE06 on a few centres, the largest coupling of the atom with the most spin changed by up to 7% in a cell twice as large (5 centres, in SiC, AlN, Si₃N₄ and HfO₂), by up to 3% with a higher cutoff and finer grids (9 centres), and by under 1% when relaxed further (10). In the first two of those tests, weaker couplings changed by up to 11% and 6%. All of those were at the Γ point. For five more centres in smaller cells of InGaZnO₄, In₂O₃ and ZnO, three of them at a mean-value point, the higher cutoff and finer grids changed none by over 4%. In narrower gaps the spin reaches further, and the errors are larger: for Se⁺ in Si, in PBEsol, 512 sites on a mesh changed the nearest Si's coupling by about 20%, and a weaker one by over a factor of two. Each PAW file was tested on a few small radicals or free ions, against all-electron X2C in PySCF in the same functional, with the coupling's operator by our own code. Each isotope below has VASP's error in a for the worst test with s-like spin, and for the worst with pure p or d spin, whose a comes from polarisation alone, where there was such a test. Those errors are percentages of the all-electron HSE06 value, and a positive one lies on the side away from zero. With p or d spin, much of r²SCAN's and PBEsol's difference from HSE06 in a is this error in the core's treatment, so b and the atoms' spins compare the functionals more fairly. The field gradients weren't tested in that way. Quadrupole couplings of B, Zn, Ga, Ge and In may be somewhat off. Searching 61 defects again, with three times the random moves, found a lower state at 7 of their 183 stable charges (4%).", "definitions": "Couplings are for H = S·A·I, with the state's whole spin S, and include the sign of the isotope's magnetic moment. The isotropic part a is the contact term. The axial part b is half of the dipolar principal value of largest size, so an axial tensor has a + 2b along its axis and a − b across it. At g = 2, 28.0 MHz splits a line by 1 mT. Vzz is the electric field gradient's principal value of largest size, and η is |Vxx − Vyy|/|Vzz|. In the methods other than HSE06, b and Vzz are from the principal values whose axes lie nearest to HSE06's. An atom's spin is the net spin, in electrons, of all the space that is nearer to it than to any other atom, so a vacancy's is shared among its neighbours. The parts by angular momentum are those within its PAW sphere, which misses much of a diffuse orbital and can take in some of a neighbour's. Places are in Å from the defect's middle. They and the axes are in the Cartesian frame of the primitive cell below. A small v is a vacancy.", "notes": ["In the search this charge was never the lowest, at any Fermi level in the gap, so it would be seen only out of equilibrium, as after light or irradiation.", "A small a of Zr is rough, and wasn't used in finding the point group. The couplings were calculated with VASP's fine grid doubled. "], "structure_in_HSE06": {"in_words": "One Sr lies on a 7-fold site of Zr, with 6 O at 2.31 to 2.44 Å and 1 C at 2.54 Å. One C lies between the sites, with 2 O at 1.35 to 1.44 Å, 3 Zr at 2.43 to 2.77 Å and 1 Sr at 2.54 Å. A 3-fold site of O is empty, 2.02 Å from the Sr and 1.52 Å from the C. Those two atoms are 2.54 Å apart.", "atoms_as_element_x_y_z_spin": ["Sr -1.43 -0.17 -0.06 0.01", "C 1.08 -0.58 -0.10 0.56", "O 0.36 -1.49 -0.79 0.11", "O 2.03 -1.33 0.67 0.06", "Zr 1.64 2.29 -0.59 0.01", "O -2.21 1.30 -1.67 0.00", "Zr 1.09 0.06 2.25 0.07", "O -2.67 1.37 1.19 0.00", "O -3.07 -1.56 0.99 0.00", "O -0.57 -1.03 2.02 0.02", "O 2.54 1.25 1.08 0.00", "O -2.46 -1.48 -1.85 0.00", "O 2.76 -1.46 -1.85 0.02", "O -0.22 3.16 -0.70 0.00", "O 0.74 1.49 -2.35 0.01", "Zr 1.67 -3.14 -0.62 0.01", "O -0.08 1.64 2.70 0.00", "Zr 3.83 -0.34 -0.21 0.03"]}, "spin_on_all_atoms_by_element": {"HSE06": {"C": 0.56, "O": 0.29, "Sr": 0.01, "Zr": 0.14}, "DD-PBE0": {"C": 0.55, "O": 0.29, "Sr": 0.01, "Zr": 0.14}, "r²SCAN": {"C": 0.56, "O": 0.29, "Sr": 0.01, "Zr": 0.14}, "PBEsol": {"C": 0.49, "O": 0.32, "Sr": 0.01, "Zr": 0.18}}, "isotopes": {"¹³C": {"I": "1/2", "γ/2π_MHz/T": 10.708, "natural_abundance_percent": 1.07, "tests_on_radicals": {"with s-like spin": {"all_electron_a_in_HSE06_MHz": 288, "VASP's_error_percent": {"HSE06": 1, "r²SCAN": 9, "PBEsol": 5}}, "with pure p spin": {"all_electron_a_in_HSE06_MHz": 83.2, "VASP's_error_percent": {"HSE06": 5, "r²SCAN": 40, "PBEsol": 19}}, "VASP's_error_in_b_in_HSE06_percent": 3}}, "⁸⁷Sr": {"I": "9/2", "γ/2π_MHz/T": -1.851, "Q_barn": 0.305, "natural_abundance_percent": 7.0, "tests_on_radicals": {"with s-like spin": {"all_electron_a_in_HSE06_MHz": -405, "VASP's_error_percent": {"HSE06": -2, "r²SCAN": 24, "PBEsol": -1}}, "VASP's_error_in_b_in_HSE06_percent": 8}}, "¹⁷O": {"I": "5/2", "γ/2π_MHz/T": -5.774, "Q_barn": -0.0256, "natural_abundance_percent": 0.038, "tests_on_radicals": {"with s-like spin": {"all_electron_a_in_HSE06_MHz": -275, "VASP's_error_percent": {"HSE06": 3, "r²SCAN": 15, "PBEsol": 6}}, "with pure p spin": {"all_electron_a_in_HSE06_MHz": -58.8, "VASP's_error_percent": {"HSE06": 5, "r²SCAN": 69, "PBEsol": 19}}, "VASP's_error_in_b_in_HSE06_percent": 2}}, "⁹¹Zr": {"I": "5/2", "γ/2π_MHz/T": -3.975, "Q_barn": -0.176, "natural_abundance_percent": 11.22, "tests_on_radicals": {"with pure d spin": {"all_electron_a_in_HSE06_MHz": 241, "VASP's_error_percent": {"HSE06": 16, "r²SCAN": 58}}, "with s-like spin": {"all_electron_a_in_HSE06_MHz": -255, "VASP's_error_percent": {"HSE06": -12, "r²SCAN": -9, "PBEsol": -10}}, "VASP's_error_in_b_in_HSE06_percent": 0}}}, "about_the_shells": "No symmetry was imposed on the runs. The approximate point group has those of the crystal's operations that keep the nearby atoms within 0.07 Å (0.2 Å in a flexible network, if its bonds match), and the main spins and their couplings within 15%, in HSE06 or on a mesh if one was run. Spins and tensors are averaged over it, since the supercell and its k-point often have less symmetry than the defect. Where they split like nuclei by more than that, the group found is too low. A shell is the nuclei of one element that lie about as far from the defect's middle and whose principal values match within about 5% of the largest, by symmetry or by chance. Its values are their mean, and its place, neighbours and axis are those of one of them. Only the defect's own atoms, those with the most spin and the most strongly coupled are given, and none that lies nearly as close to the defect's image in the next cell. The values are for one frozen structure, whose spin can be gathered on fewer atoms than ESR finds. A real centre that hops or tunnels between like distortions shows their average, and one on another of the host's sites may differ.", "approximate_point_group": "C1", "shells": [{"nucleus": "¹³C", "count": 1, "role": "the defect's own and the one with the most spin in HSE06", "place_Å": "1.08 -0.58 -0.10", "neighbours": "2 O at 1.35 to 1.44 Å, 3 Zr at 2.43 to 2.77 Å and 1 Sr at 2.54 Å", "spin_on_each_atom": {"HSE06": 0.56, "DD-PBE0": 0.552, "r²SCAN": 0.555, "PBEsol": 0.486}, "spin_in_its_sphere_in_HSE06": {"s": 0.024, "p": 0.291}, "isotropic_a_MHz": {"HSE06": 102, "DD-PBE0": 97.8, "r²SCAN": 155, "PBEsol": 78.3}, "core's_part_of_a_in_HSE06_MHz": -64.7, "axial_b_MHz": {"HSE06": 58.6, "DD-PBE0": 57.7, "r²SCAN": 60.9, "PBEsol": 49.5}, "principal_values_in_HSE06_MHz": [219, 45.6, 41.7], "axis_of_b_in_HSE06": "-0.64 -0.20 0.74"}, {"nucleus": "⁸⁷Sr", "count": 1, "role": "the defect's own", "place_Å": "-1.43 -0.17 -0.06", "from_the_nearest_atom_with_the_most_spin_Å": 2.54, "neighbours": "6 O at 2.31 to 2.44 Å and 1 C at 2.54 Å", "spin_on_each_atom": {"HSE06": 0.013, "DD-PBE0": 0.013, "r²SCAN": 0.012, "PBEsol": 0.014}, "spin_in_its_sphere_in_HSE06": {"s": -0.001, "p": 0.001, "d": 0.011, "f": 0.002}, "isotropic_a_MHz": {"HSE06": 2.3, "DD-PBE0": 2.31, "r²SCAN": 0.91, "PBEsol": 1.97}, "axial_b_MHz": {"HSE06": -0.96, "DD-PBE0": -0.96, "r²SCAN": -0.9, "PBEsol": -0.92}, "principal_values_in_HSE06_MHz": [3.35, 3.17, 0.38], "axis_of_b_in_HSE06": "0.69 0.62 0.38", "quadrupole_coupling_eQVzz/h_MHz": {"HSE06": 86.8, "DD-PBE0": 86.6, "r²SCAN": 89.7, "PBEsol": 82.7}, "η_in_HSE06": 0.4}, {"nucleus": "¹⁷O", "count": 1, "place_Å": "0.36 -1.49 -0.79", "from_the_nearest_atom_with_the_most_spin_Å": 1.35, "neighbours": "1 C at 1.35 Å, 2 Zr at 2.12 to 2.66 Å and 1 Sr at 2.34 Å", "spin_on_each_atom": {"HSE06": 0.108, "DD-PBE0": 0.108, "r²SCAN": 0.101, "PBEsol": 0.109}, "spin_in_its_sphere_in_HSE06": {"s": 0.002, "p": 0.074}, "isotropic_a_MHz": {"HSE06": -13.4, "DD-PBE0": -12.3, "r²SCAN": -21.4, "PBEsol": -6.34}, "core's_part_of_a_in_HSE06_MHz": 13.8, "axial_b_MHz": {"HSE06": -18.2, "DD-PBE0": -18.2, "r²SCAN": -16.6, "PBEsol": -17.1}, "principal_values_in_HSE06_MHz": [-49.9, 5.14, 4.48], "axis_of_b_in_HSE06": "-0.58 -0.27 0.77", "quadrupole_coupling_eQVzz/h_MHz": {"HSE06": -7.55, "DD-PBE0": -7.49, "r²SCAN": -7.53, "PBEsol": -6.93}, "η_in_HSE06": 0.23}, {"nucleus": "⁹¹Zr", "count": 1, "place_Å": "1.09 0.06 2.25", "from_the_nearest_atom_with_the_most_spin_Å": 2.43, "neighbours": "6 O at 2.00 to 2.30 Å and 1 C at 2.43 Å", "spin_on_each_atom": {"HSE06": 0.067, "DD-PBE0": 0.067, "r²SCAN": 0.066, "PBEsol": 0.068}, "spin_in_its_sphere_in_HSE06": {"s": 0.009, "p": 0.003, "d": 0.041, "f": 0.001}, "isotropic_a_MHz": {"HSE06": -26.1, "DD-PBE0": -24.5, "r²SCAN": -23.9, "PBEsol": -25.5}, "axial_b_MHz": {"HSE06": -5.66, "DD-PBE0": -5.67, "r²SCAN": -5.27, "PBEsol": -5.5}, "principal_values_in_HSE06_MHz": [-37.4, -20.7, -20.1], "axis_of_b_in_HSE06": "0.48 -0.14 0.87", "quadrupole_coupling_eQVzz/h_MHz": {"HSE06": -51.2, "DD-PBE0": -51.0, "r²SCAN": -50.0, "PBEsol": -49.6}, "η_in_HSE06": 0.77}, {"nucleus": "¹⁷O", "count": 1, "place_Å": "2.03 -1.33 0.67", "from_the_nearest_atom_with_the_most_spin_Å": 1.44, "neighbours": "1 C at 1.44 Å and 4 Zr at 2.24 to 2.71 Å", "spin_on_each_atom": {"HSE06": 0.061, "DD-PBE0": 0.061, "r²SCAN": 0.06, "PBEsol": 0.061}, "spin_in_its_sphere_in_HSE06": {"s": 0.001, "p": 0.028}, "isotropic_a_MHz": {"HSE06": -6.08, "DD-PBE0": -5.66, "r²SCAN": -13.7, "PBEsol": -2.4}, "core's_part_of_a_in_HSE06_MHz": 5.61, "axial_b_MHz": {"HSE06": -8.65, "DD-PBE0": -8.58, "r²SCAN": -7.97, "PBEsol": -8.01}, "principal_values_in_HSE06_MHz": [-23.4, 3.3, 1.83], "axis_of_b_in_HSE06": "-0.55 -0.25 0.80", "quadrupole_coupling_eQVzz/h_MHz": {"HSE06": -6.47, "DD-PBE0": -6.45, "r²SCAN": -6.48, "PBEsol": -6.07}, "η_in_HSE06": 0.37}, {"nucleus": "¹⁷O", "count": 1, "place_Å": "3.17 1.15 -1.58", "from_the_nearest_atom_with_the_most_spin_Å": 3.09, "neighbours": "4 Zr at 2.13 to 2.28 Å", "spin_on_each_atom": {"HSE06": 0.031, "DD-PBE0": 0.032, "r²SCAN": 0.032, "PBEsol": 0.036}, "spin_in_its_sphere_in_HSE06": {"s": 0.001, "p": 0.019}, "isotropic_a_MHz": {"HSE06": -6.03, "DD-PBE0": -5.72, "r²SCAN": -7.51, "PBEsol": -4.02}, "core's_part_of_a_in_HSE06_MHz": 3.29, "axial_b_MHz": {"HSE06": -4.25, "DD-PBE0": -4.31, "r²SCAN": -4.55, "PBEsol": -4.67}, "principal_values_in_HSE06_MHz": [-14.5, -1.81, -1.75], "axis_of_b_in_HSE06": "0.79 0.50 -0.36", "quadrupole_coupling_eQVzz/h_MHz": {"HSE06": 0.39, "DD-PBE0": 0.39, "r²SCAN": 0.39, "PBEsol": 0.39}, "η_in_HSE06": 0.81}, {"nucleus": "⁹¹Zr", "count": 1, "place_Å": "3.83 -0.34 -0.21", "from_the_nearest_atom_with_the_most_spin_Å": 2.77, "neighbours": "7 O at 2.02 to 2.42 Å and 1 C at 2.77 Å", "spin_on_each_atom": {"HSE06": 0.032, "DD-PBE0": 0.034, "r²SCAN": 0.034, "PBEsol": 0.043}, "spin_in_its_sphere_in_HSE06": {"s": 0.001, "d": 0.02, "f": 0.001}, "isotropic_a_MHz": {"HSE06": 6.02, "DD-PBE0": 6.29, "r²SCAN": 6.72, "PBEsol": 3.78}, "axial_b_MHz": {"HSE06": -1.59, "DD-PBE0": -1.61, "r²SCAN": -1.59, "PBEsol": -1.8}, "principal_values_in_HSE06_MHz": [8.03, 7.18, 2.84], "axis_of_b_in_HSE06": "-0.66 0.67 -0.33", "quadrupole_coupling_eQVzz/h_MHz": {"HSE06": -37.8, "DD-PBE0": -37.8, "r²SCAN": -37.3, "PBEsol": -37.4}, "η_in_HSE06": 0.71}, {"nucleus": "¹⁷O", "count": 1, "place_Å": "2.76 -1.46 -1.85", "from_the_nearest_atom_with_the_most_spin_Å": 2.58, "neighbours": "4 Zr at 2.09 to 2.35 Å", "spin_on_each_atom": {"HSE06": 0.019, "DD-PBE0": 0.019, "r²SCAN": 0.019, "PBEsol": 0.021}, "spin_in_its_sphere_in_HSE06": {"p": 0.009}, "isotropic_a_MHz": {"HSE06": -3.1, "DD-PBE0": -2.95, "r²SCAN": -4.89, "PBEsol": -1.7}, "core's_part_of_a_in_HSE06_MHz": 1.5, "axial_b_MHz": {"HSE06": -2.39, "DD-PBE0": -2.4, "r²SCAN": -2.64, "PBEsol": -2.39}, "principal_values_in_HSE06_MHz": [-7.87, -0.77, -0.65], "axis_of_b_in_HSE06": "-0.52 0.73 0.45", "quadrupole_coupling_eQVzz/h_MHz": {"HSE06": -1.24, "DD-PBE0": -1.23, "r²SCAN": -1.2, "PBEsol": -1.2}, "η_in_HSE06": 0.31}], "agreement_between_methods": {"about": "Each is against HSE06. The overlap is 1 − Σ|s − s′|/Σ(|s| + |s′|) over all atoms, and is 1 where their spins are the same. The counts and the mean are over the shells above that have a principal value of 5 MHz or more in HSE06, and the mean is of the changes' sizes, in the principal value whose axis lies nearest to that of HSE06's largest. DD-PBE0 has nearly HSE06's share of exact exchange in this host, so their agreement is little test.", "DD-PBE0": {"overlap_of_the_atoms'_spins": 0.99, "shells_with_the_same_sign_of_a": "7 of 7", "same_strongest_shell": true, "mean_change_in_the_largest_principal_value_percent": 3}, "r²SCAN": {"overlap_of_the_atoms'_spins": 0.98, "shells_with_the_same_sign_of_a": "7 of 7", "same_strongest_shell": true, "mean_change_in_the_largest_principal_value_percent": 18}, "PBEsol": {"overlap_of_the_atoms'_spins": 0.93, "shells_with_the_same_sign_of_a": "7 of 7", "same_strongest_shell": true, "mean_change_in_the_largest_principal_value_percent": 15}}, "host_crystal": {"space_group": "P2_1/c", "primitive_cell_Å": ["5.1534 0.0000 -0.0098", "0.0000 5.2249 0.0000", "-0.8617 0.0000 5.2606"], "supercell_matrix": [[-1, -2, -1], [1, -2, 1], [-2, 1, 1]], "nearest_image_Å": 12.5}, "run_times": ["a rough start in PBEsol or PBEsol+U, an HSE06 relaxation, and the couplings in HSE06 and then in the three other methods, in VASP (144 atoms): 16,711 s on 16 vCPUs (AMD EPYC)."]}